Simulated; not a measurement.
{"formula": "Rb4ZnH6", "space_group": "Cm", "property": "effective masses", "method": {"name": "r²SCAN without spin–orbit coupling or phonons, as the bare bands' conductivity masses, averaged over each edge's carriers at 300 K", "program": "The DFT code and BoltzTraP2 26.3.1", "known_error": "We have no test on bands as narrow as its holes', whose masses depend strongly on the functional, and whose real carriers often hop as small polarons, while in our tests the electrons' masses of 12 semiconductors were 8% off HSE06's."}, "notes": ["A carrier's mass is the harmonic mean over directions.", "The distance to the next band is the least at one k-point, among the states within 0.1 eV of the edge.", "Coordinates of k are in the reciprocal axes of the conventional cell.", "The remaining notes are on the crystal's structure and ground state.", "The gap in r²SCAN is typically 20 to 30% too narrow, by our tests."], "structure": {"cell": {"a": 12.063, "b": 5.874, "c": 8.271, "beta": 121.17}, "sites": [["Rb", "2a", 0, 0, 0], ["Rb", "2a", 0.2058, 0, 0.7104], ["Rb", "2a", 0.4184, 0, 0.4814], ["Rb", "2a", 0.7304, 0, 0.1119], ["Zn", "2a", 0.729, 0, 0.5053], ["H", "2a", 0.2538, 0, 0.0793], ["H", "2a", 0.4757, 0, 0.8593], ["H", "2a", 0.7257, 0, 0.7043], ["H", "2a", 0.8807, 0, 0.5491], ["H", "4b", 0.1561, 0.27, 0.3823]], "relaxed_in": "r²SCAN", "starting_structure": "a calculated one from the Alexandria database"}, "values": {"electron_mass_mₑ": 1.4, "electron_masses_by_direction_mₑ": {"along b": 1.1, "at 11° from the normal to the bc plane": 1.3, "at 11° from c": 2.2}, "electron_density_of_states_mass_mₑ": 3.7, "effective_density_of_conduction_states_at_300_K_per_cm3": 1.8e+20, "conduction_bottom_at": "near k = (0.67, 0.38, −0.37)", "distance_to_the_next_conduction_band_eV": 0.4, "hole_mass_mₑ": 4.2, "hole_masses_by_direction_mₑ": {"at 4° from c": 2.8, "along b": 4.7, "at 4° from the normal to the bc plane": 7.1}, "hole_density_of_states_mass_mₑ": 5.9, "effective_density_of_valence_states_at_300_K_per_cm3": 3.6e+20, "valence_top_at": "near k = (0, 0.35, 0)", "distance_to_the_next_valence_band_eV": 0.24}, "ground_state": {"method": "r²SCAN", "program": "dft", "energy_above_hull_meV_per_atom": 55, "magnetic_order": "none"}, "notes_on_the_results": {"notes": ["The remaining notes are on the crystal's structure and ground state.", "The crystal's relaxation began in space group Cc with 22 atoms in the primitive cell, and ended within 0.03 Å of the higher symmetry of space group Cm."]}, "run_times": {"this_property": ["r²SCAN single point with band energies, 2 runs (11 atoms, 45 k-points): 10 s (bands at 1 k-point) and 18 s (bands at 58 k-points) on 4 vCPUs (Intel Xeon).", "r²SCAN single point with band energies, 4 runs (11 atoms, 45 k-points): from 14 s (bands at 283 k-points) to 17 s (bands at 320 k-points) on 16 vCPUs (Intel Xeon), summing to 61 s.", "BoltzTraP2, band interpolation and Boltzmann transport (11 atoms, 4 bands, 565 irreducible k-points): 5 s on 4 vCPUs (AMD EPYC).", "Together these used 18 vCPU-minutes."]}}